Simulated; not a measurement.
{"formula": "Y2Mo4O15", "space_group": "P2_1/c", "property": "point defect", "of": {"defect": "Nb on Mo's site", "site": ["Mo", "4e", 0.1196, 0.0962, 0.1551]}, "method": {"name": "HSE06 supercell at one k-point, with the atoms held where r²SCAN left them after a search in PBEsol, and corrected for its size", "program": "VASP 6.6.1, with our DFT code for the band gap and the permittivities, and pydefect 0.10.1 for the correction"}, "notes": ["VASP then ran HSE06 on five of the defect's structures and on the perfect cell, with the atoms held. Those are the states that were stable in r²SCAN or might become so, with any other spin that lay lowest in PBEsol but that neither of the two could hold, and the hybrid hasn't tested any other charge. The valence-band top is the perfect cell's highest level, moved by r²SCAN's step from its k-point to the true top, and the gap of 4.8 eV is HSE06's by our DFT code.", "The remaining notes are on the crystal's structure and ground state.", "In a wide-gap oxide of Ti, V, Nb, Ta, Mo or W, the gap in r²SCAN is typically 0 to 15% below the measured edge of absorption, by our tests."], "caution": "Some of these results are doubtful; see the notes after them.", "structure": {"cell": {"a": 6.818, "b": 9.605, "c": 10.587, "beta": 105.27}, "sites": [["Y", "4e", 0.2892, 0.0231, 0.7246], ["Mo", "4e", 0.1196, 0.0962, 0.1551], ["Mo", "4e", 0.4195, 0.7435, 0.9893], ["O", "2a", 0, 0, 0], ["O", "4e", 0.0523, 0.0292, 0.2914], ["O", "4e", 0.1108, 0.2227, 0.6461], ["O", "4e", 0.2557, 0.6352, 0.3843], ["O", "4e", 0.2814, 0.6529, 0.0821], ["O", "4e", 0.3767, 0.0567, 0.1812], ["O", "4e", 0.3802, 0.168, 0.9006], ["O", "4e", 0.4791, 0.1266, 0.6039]], "relaxed_in": "r²SCAN", "starting_structure": "a measured one from the Crystallography Open Database"}, "values": {"stable_charges": null, "transition_levels": null}, "ground_state": {"method": "r²SCAN", "program": "our DFT code", "energy_above_hull_meV_per_atom": 0, "magnetic_order": "none"}, "notes_on_the_results": {"notes": ["Charges from +3 to −1 were calculated, in a supercell of 84 atoms whose images lie 11.0 Å apart. There, at one mean-value k-point, away from Γ, VASP relaxed 19 defect structures with PBEsol, and then, with r²SCAN, the best at each charge that the defect held. A relaxation stops, often at its first step in the second functional, once it is predicted to gain under 4 meV more in the first or 8 meV in the second, and that gain is counted. One that runs out of steps may have up to 50 meV left. The size correction (after Kumagai and Oba) uses a static permittivity of 8.0 to 9.1 by axis. Of two sites it is on the one that is lowest at a charge of −1, by 0.32 eV in PBEsol. Its other charges were started only there, and on another site its levels may differ.", "Its levels in HSE06 aren't settled, since not every run finished soundly.", "Counting from the valence-band top, the study from r²SCAN's energies, in the same gap, has (+2/+1) at 0.75 eV; (+1/0) at 1.45 eV; (0/−1) at 1.56 eV.", "These further numbers aren't settled. By HSE06's own states, at +2, +1, 0 and −1, (+2/+1) lies 0.72 eV above the valence-band top, and (+1/−1) lies 1.64 eV above the valence-band top."], "on_the_method": {"known_error": "Only two deep acceptors' levels were checked, which were 0.06 and 0.13 eV deeper than measured."}}, "run_times": {"this_property": ["Our DFT code, r²SCAN single point (42 atoms, 20 k-points): 65 s on 4 vCPUs (Intel Xeon Platinum 8259CL).", "Our DFT code, HSE06 single point with band energies (42 atoms, 12 k-points, bands at 2 k-points): 2.4 min on 32 vCPUs (AMD EPYC).", "Our DFT code, r²SCAN single point with band energies (42 atoms, 36 k-points, bands at 4 k-points): 15 s on 16 vCPUs (AMD EPYC).", "Our DFT code, r²SCAN DFPT Γ-point phonons, permittivity and Born charges with their ground state (42 atoms, 20 k-points, further k-points of its own for the field's response): 2.8 min on 16 vCPUs (AMD EPYC).", "pydefect, finite-size charge corrections, 22 runs: 2 to 4 s each on 4 vCPUs, summing to 54 s.", "Its runs, timed or not, include those on the perfect crystal, and the semilocal search for the defect's structures."]}}